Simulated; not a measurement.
{"formula": "LaCo4Ga", "space_group": "P-6m2", "property": "electric field gradients and quadrupole couplings", "method": {"name": "r²SCAN", "program": "dft", "known_error": "In our tests on 74 crystals, none a known magnet or with a U, 83 quadrupole couplings lay typically 10% from the measured ones, but small ones can be far off, and in four salts with nearly degenerate d orbitals Fe's Mössbauer splittings were mostly 1.6 to 3 times too large."}, "notes": ["The gradients are for atoms at rest. Vzz is the tensor's principal value of largest size. A coupling is the size of eQVzz/h, for the isotope's tabulated quadrupole moment Q (Stone, IAEA, INDC(NDS)-0833, 2021). A site's number counts its element's sites in the structure's order.", "The gradients are those of the magnetic state, whose order, uneven filling of the orbitals or slight distortion can give a site a gradient or an asymmetry that the structure's symmetry forbids. Where it makes a site's atoms differ, the largest is given. An NQR line leaves out the hyperfine field of that order, which would split it.", "The remaining notes are on the crystal's structure and ground state.", "r²SCAN puts the magnetic metals Cr, Fe and Co too low in energy beside many of their compounds, so one that has been made can seem unstable, most of all where that element is among its competing phases.", "r²SCAN can give a metal moments that are too large, or that the real one lacks, and can choose the wrong order."], "caution": "Some of these results are doubtful; see the notes after them.", "structure": {"cell": {"a": 5.223, "c": 3.856}, "sites": [["La", "1a", 0, 0, 0], ["Co", "1c", "1/3", "2/3", 0], ["Co", "3k", 0.495, 0.505, 0.5], ["Ga", "1e", "2/3", "1/3", 0]], "relaxed_in": "r²SCAN", "starting_structure": "a guess, made by putting other elements into another crystal's structure, and relaxing or resizing it with learned potentials"}, "values": {"sites": {"La": {"Vzz_1e21_V_per_m2": 11.0, "asymmetry": 0.0, "isotope": "139La", "quadrupole_coupling_size_MHz": 54.9, "highest_NQR_line_MHz": 11.8}, "Co1": {"Vzz_1e21_V_per_m2": 0.37, "asymmetry": 0.0, "isotope": "59Co", "quadrupole_coupling_size_MHz": 3.74, "highest_NQR_line_MHz": 0.801}, "Co2": {"Vzz_1e21_V_per_m2": 3.58, "asymmetry": 0.16, "isotope": "59Co", "quadrupole_coupling_size_MHz": 36.4, "highest_NQR_line_MHz": 7.78}, "Ga": {"Vzz_1e21_V_per_m2": -7.07, "asymmetry": 0.0, "Vzz_axis": "along c", "isotope": "69Ga", "quadrupole_coupling_size_MHz": 29.2, "highest_NQR_line_MHz": 14.6}}}, "ground_state": {"method": "r²SCAN", "program": "dft", "energy_above_hull_meV_per_atom": 160, "magnetic_order": "ferromagnetic"}, "notes_on_the_results": {"notes": ["By Löwdin's projections, Ga's p orbital along the axis of Vzz holds 0.99 electrons, and the two across it 0.87 each on average. These counts move charge from anions to cations, so they compare only between sites with like neighbours, and to about 0.03 electron. In our tests an imbalance of under 0.2 electron followed the gradient poorly.", "At La, Co1 and Co2, a coarser mesh of k-points may change the gradient by up to a quarter, or by 0.04 × 10²¹ V/m² where it is small.", "The remaining notes are on the crystal's structure and ground state.", "Another structure of this formula, one built by analogy with a form of TbCo₄Ga, in space group P6/mmm, lies 64 meV per atom below the crystal."]}, "run_times": {"this_property": ["r²SCAN single point with electric field gradients (6 atoms, 5,376 k-points, spin-polarised): 2.5 min on 16 vCPUs (Intel Xeon).", "r²SCAN single point with electric field gradients (6 atoms, 2,448 k-points, spin-polarised): 4.6 min on 4 vCPUs (Intel Xeon).", "r²SCAN single point (6 atoms, 1,400 k-points, spin-polarised): 2.6 min on 4 vCPUs (Intel Xeon).", "Together these used 69 vCPU-minutes."]}}